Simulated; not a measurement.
{"formula": "CsRe(PO4)2", "space_group": "P-3", "property": "magnetic ordering temperature, exchange couplings and magnons", "method": {"name": "r²SCAN fit to collinear orders' energies, with a classical Monte Carlo", "program": "The DFT code and UppASD 6.0.2", "known_error": "On insulators in our tests, it came within a quarter of the measured ordering temperature for 8 of 17, and was mostly too high."}, "notes": ["These values belong to the calculated collinear order, which may well not be the real one, and another order would have others.", "The couplings are from the energies of collinear orders, with the relaxed crystal held. 6 runs were made, in cells of up to 24 atoms. The k-meshes have 48 to 75 points.", "The model leaves out anisotropy, which can hold a collinear order against a small gain.", "The Curie–Weiss temperature is much rougher than an ordering temperature, and can have the wrong sign where couplings compete.", "A coupling's neighbours are the number of such pairs that an atom of its first site has, on average.", "With the same couplings, quantum spins S would have mean-field and Curie–Weiss temperatures (S + 1)/S times as large as these classical ones.", "The values leave out spin–orbit coupling.", "The remaining notes are on the crystal's structure and ground state.", "The magnetic orders were compared without spin–orbit coupling, which is strong on Re, and can change which is lowest.", "r²SCAN can choose the wrong magnetic order, or give one to a crystal that really has none."], "caution": "Some of these results are doubtful; see the notes after them.", "structure": {"cell": {"a": 4.88, "c": 9.211}, "sites": [["Cs", "1a", 0, 0, 0], ["Re", "1b", 0, 0, 0.5], ["P", "2d", "1/3", "2/3", 0.3122], ["O", "2d", "1/3", "2/3", 0.1514], ["O", "6g", 0.0632, 0.3492, 0.3754]], "relaxed_in": "r²SCAN", "starting_structure": "a calculated one, made by putting other elements into a structure from the Materials Project or the Crystallography Open Database and relaxing it with the learned potential PET-OMat"}, "values": {"neel_temperature_K": null, "mean_field_temperature_K": null, "curie_weiss_temperature_K": -5.5, "model_keeps_the_order": false, "magnon_bandwidth_meV": null, "mean_spins_with_what_they_induce_μB": {"Re": 2.0}, "chief_couplings": [{"pair": "Re–Re", "distance_Å": 4.88, "neighbours": 6, "spins": "67% opposed", "J_meV": -0.24}]}, "ground_state": {"method": "r²SCAN", "program": "dft", "energy_above_hull_meV_per_atom": 20, "magnetic_order": "antiferromagnetic", "kind_of_order_is_decided_in_this_method": false}, "notes_on_the_results": {"notes": ["They are fitted to E = −Σ J e·e over pairs of unit vectors, so a positive J favours parallel spins. There are 2 couplings, out to 9.2 Å, which take in those of longer bonds. Of the couplings, 1 is too small to tell from none, and taken as none. The fit has no separate term for one bond within that reach, at 8.45 Å, so its coupling is either missing or taken in by others. The fit misses the energies by 0.01 meV per spin, where those energies span 0.96 meV per spin.", "All of one atom's couplings add up to: Re +0.47 meV. In such a sum each counts as positive where it favours this order. In the model, parallel spins lie 0.94 meV per spin above this order, with the structure held.", "Cooled in UppASD, the model ends in a spiral or canted state, 0.12 meV per spin below this order. That gain is 33.3% of the cooled state's energy. In that state the Re–Re pairs at 4.88 Å that are parallel in this order have a mean cosine of −0.50, and the Re–Re pairs at 4.88 Å that are opposed in this order have a mean cosine of −0.50.", "In a classical Monte Carlo (UppASD) the cooled state orders at 0.84 K, against 2.7 K in mean field. Since that state isn't the collinear order that was calculated, neither of its temperatures is given as a value. In one direction its order has next to no stiffness, since its layers or chains are hardly coupled or since couplings cancel, and a lone layer or chain of such spins never quite orders. So the Monte Carlo's figure is only an estimate: the temperature at which the order spreads across the finite sample that was simulated, or across one of its layers. Whether and where the real crystal orders would depend on its anisotropy and on quantum fluctuations, which are left out.", "The remaining notes are on the crystal's structure and ground state.", "The magnetic order is undecided, since the lowest states are too close to rank with confidence.", "The gap depends on the order: in r²SCAN and on the same k-points, another state, with a net moment of 2.0 μB per formula unit, has no gap.", "Without a U, the gap in r²SCAN of a compound with moments on an open d shell can be several times too narrow."]}, "run_times": {"this_property": ["r²SCAN single point, 6 runs (24 atoms, spin-polarised): from 8 s (75 k-points) to 26 s (54 k-points) on 16 vCPUs (Intel Xeon), summing to 1.7 min.", "UppASD, classical Heisenberg Monte Carlo temperature scan with the model's ground state (2 spins and 6 couplings per cell, supercells of some thousands of spins): 44 s on 16 vCPUs (AMD EPYC).", "Together these used 39 vCPU-minutes."]}}